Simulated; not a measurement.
{"formula": "Ba2Ga3Ge", "space_group": "Fmmm", "property": "Bader charges", "method": {"name": "r²SCAN, with Bader's analysis of the density", "program": "our DFT code", "known_error": "In our tests on over 100 crystals, our DFT code's and VASP's mean charges of an element differed by 0.01 e in the median, and by about 0.3 e at most, in perchlorates, where our DFT code's match a calculation with all the electrons."}, "notes": ["A Bader charge is not an oxidation state: in a salt it's usually smaller, and in an alloy it also counts how the atoms share the space.", "Our own script averages the atoms' charges, and gives any maximum of the density on a bond between two like atoms of a non-metal or metalloid to those atoms.", "Electrons between the atoms, as in an electride, count as an atom's unless the density has a maximum there."], "values": {"mean_charges_e": {"Ba": 1.23, "Ga": -0.49, "Ge": -1.0}, "mean_basin_volumes_Å3": {"Ba": 29.4, "Ga": 26.7, "Ge": 30.9}}, "structure": {"cell": {"a": 8.754, "b": 10.258, "c": 15.136}, "sites": [["Ba", "8f", 0.25, 0.25, 0.25], ["Ba", "8h", 0, 0.24, 0], ["Ga", "8i", 0, 0, 0.3347], ["Ga", "16n", 0.2467, 0, 0.4171], ["Ge", "8i", 0, 0, 0.1674]], "relaxed_in": "r²SCAN", "starting_structure": "a calculated one from the Open Quantum Materials Database"}, "ground_state": {"method": "r²SCAN", "program": "our DFT code", "energy_above_hull_meV_per_atom": 0, "magnetic_order": "none"}, "run_times": {"this_property": ["Our DFT code, r²SCAN single point with Bader charges (12 atoms, 288 k-points): 18 s on 16 vCPUs (AMD EPYC)."]}}